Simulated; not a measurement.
{"material": "amorphous Sb₉Ge₈Te₈₃", "nominal_atomic_percent": {"Ge": 8.0, "Sb": 9.0, "Te": 83.0}, "how_its_cells_were_made": "A learned potential (a NEP) cooled 6 melts of about 100 atoms (starting temperature 1200 K) at 0.7 K/ps, under 0.3 GPa, and another, PET-MAD, annealed them. VASP, in r²SCAN+rVV10 without spin, then relaxed each glass's atoms and volume at 0 K. The melts were cooled under a load, which was chosen to bring six trial glasses near their measured densities. So fast a quench leaves more disorder than a real glass has, and the composition may really crystallise or unmix.", "cell": "Number 6 of 6. One cell's values scatter about the glass's.", "atoms_in_the_cell": {"Ge": 8, "Sb": 8, "Te": 81}, "structure": {"method": "A learned potential's quench, last relaxed in r²SCAN+rVV10 by our DFT code.", "cubic_cell_side_angstrom": 15.172, "positions_angstrom": {"Ge": [[9.8, 5.17, 9.61], [14.42, 3.57, 6.09], [8.91, 8.29, 7.49], [6.69, 4.38, 2.85], [3.67, 6.24, 1.24], [14.04, 2.65, 14.41], [6.55, 1.31, 6.96], [13.68, 7.26, 2.74]], "Sb": [[2.53, 1.99, 1.04], [6.46, 8.22, 3.41], [14.62, 12.74, 10.31], [13.56, 14.68, 4.5], [0.86, 8.17, 6.86], [13.67, 2.4, 10.22], [2.36, 1.74, 7.05], [2.95, 11.7, 12.25]], "Te": [[0.5, 8.41, 9.87], [3.25, 5.9, 9.97], [8.87, 11.51, 4.89], [9.82, 2.57, 9.37], [0.49, 4.08, 1.23], [12.15, 5.29, 3.44], [14.94, 10.83, 2.33], [13.65, 1.18, 1.9], [8.74, 9.49, 9.83], [5.76, 0.64, 0.62], [2.52, 12.97, 1.37], [4.81, 11.99, 2.51], [5.78, 11.5, 11.29], [14.88, 4.28, 12.19], [11.21, 8.56, 6.47], [7.55, 1.99, 3.37], [12.15, 0.22, 8.33], [10.86, 14.03, 3.75], [10.79, 11.69, 8.21], [6.92, 4.34, 0.28], [12.86, 5.72, 6.06], [13.73, 6.9, 0.19], [11.42, 12.51, 1.41], [9.06, 12.44, 12.77], [11.97, 10.7, 13.78], [6.87, 10.79, 13.72], [3.45, 14.18, 6.42], [4.39, 8.57, 9.54], [1.09, 0.72, 14.08], [4.75, 3.16, 6.68], [8.22, 1.45, 13.66], [6.89, 7.63, 10.76], [11.36, 13.49, 10.32], [2.35, 5.03, 14.47], [5.97, 14.44, 5.38], [0.69, 0.63, 10.42], [4.57, 5.94, 12.42], [12.53, 0.81, 12.49], [4.39, 14.31, 9.43], [12.45, 1.88, 5.64], [6.47, 3.83, 12.09], [14.58, 10.62, 6.69], [13.5, 10.06, 9.94], [2.31, 8.38, 1.89], [8.46, 13.02, 7.2], [14.34, 14.17, 0.15], [4.99, 14.33, 12.26], [0.85, 6.98, 3.89], [11.4, 3.95, 15.12], [9.81, 14.28, 14.7], [6.93, 13.44, 1.27], [8.68, 2.35, 5.9], [2.7, 8.81, 12.48], [2.13, 12.02, 9.53], [0.4, 4.1, 8.37], [7.02, 9.66, 5.98], [9.98, 7.71, 1.03], [8.26, 5.76, 7.61], [1.3, 2.89, 4.63], [0.03, 12.23, 13.13], [2.76, 2.68, 10.45], [14.46, 9.43, 14.36], [8.8, 5.58, 12.08], [8.39, 9.8, 2.0], [3.15, 9.55, 5.92], [6.92, 0.61, 9.41], [4.09, 1.88, 12.75], [12.04, 6.62, 9.56], [12.66, 6.02, 12.2], [1.92, 0.04, 3.03], [4.72, 7.43, 6.91], [4.13, 4.77, 3.38], [14.34, 13.93, 7.3], [10.46, 2.74, 12.47], [8.21, 6.14, 4.07], [10.26, 8.52, 13.6], [5.97, 6.98, 0.18], [10.93, 1.77, 1.64], [12.71, 9.6, 3.32], [3.99, 9.82, 14.78], [0.99, 11.79, 4.76]]}}, "density": {"method": "The volume that VASP's r²SCAN+rVV10 gave after the learned potential's quench.", "known_error": "It was about 4% under the measured density in 32 chalcogenide glasses and films.", "g_per_cm3": 5.65}, "thermal_conductivity": {"method": "Calculated by the harmonic theory of Allen and Feldman, in r²SCAN+rVV10 without spin, by our plane-wave PAW DFT code. That relaxed the cell's atoms again at its volume, to 0.003 eV/Å, and found its force constants by perturbation theory, at 300 eV and Γ. They were interpolated to 4×4×4 wavevectors. The long-ranged forces of the Born charges are left out in this cell, where the filled and empty levels at that k-point, which may be a defect's, lie within 0.5 eV, and the levels there are smeared by 0.05 eV. A mode's diffusivity sums its couplings to the others by the heat flux, and we gave that sum's delta function a Gaussian's standard deviation of 0.26 meV, which is four spacings of the lower half of the modes. The modes have Bose–Einstein statistics, and the structure is frozen at every temperature. Anharmonicity, the long free paths of sound waves, any electrons' heat and a film's interfaces are left out.", "known_error": "It usually reads low, and it failed its check on changes. For about 35 chalcogenide glasses and films at room temperature, it gave a median of about 0.75 of the measured value, and 0.6 to 1.15 for eight in ten. Most bulk selenides read about 0.7, as did Ge₂Sb₂Te₅, the best-measured film, while one laboratory's films and two Te-rich glasses mostly read high. It followed the changes among bulk Ge–Ga–Se glasses, but among like tellurides it did worse than assuming none. Other temperatures are unchecked, and many such glasses soften or crystallise below 600 K.", "cautions": ["Some of these results are doubtful; see the notes after them."], "at_300_k_w_per_m_k": 0.146, "along_x_y_and_z_at_300_k_w_per_m_k": [0.142, 0.141, 0.156], "by_temperature_w_per_m_k": {"100 K": 0.139, "150 K": 0.143, "200 K": 0.145, "250 K": 0.146, "300 K": 0.146, "400 K": 0.147, "500 K": 0.147, "600 K": 0.147}, "notes_on_the_results": {"cautions": ["In this cell, some interpolated modes away from Γ are imaginary, and are left out."]}}, "run_times": ["r²SCAN+rVV10 relaxation, perturbation theory and Allen–Feldman sums in our DFT code (97 atoms): 3,146 s on 16 vCPUs (AMD EPYC)."]}